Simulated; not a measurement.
{"formula": "C12H8ClN3OS", "space_group": "P-1", "property": "effective masses", "method": {"name": "r²SCAN+rVV10 without spin–orbit coupling or phonons, as the bare bands' conductivity masses, averaged over each edge's carriers at 300 K", "program": "The DFT code and BoltzTraP2 26.3.1"}, "notes": ["A carrier's mass is the harmonic mean over directions.", "The distance to the next band is the least at one k-point, among the states within 0.1 eV of the edge.", "A density-of-states mass gives the effective density of states at 300 K, and can lie under the conductivity mass where a band isn't parabolic.", "Values are capped at 50 mₑ. A heavier mass is only rough, and the interpolation's noise can make it far too light.", "Coordinates of k are in the reciprocal axes of the conventional cell.", "The remaining notes are on the crystal's structure and ground state.", "In a crystal of molecules, the gap in r²SCAN+rVV10 was typically 35 to 45% narrower than by G₀W₀ in our tests."], "structure": {"cell": {"a": 8.453, "b": 8.546, "c": 9.136, "alpha": 91.46, "beta": 89, "gamma": 116.31}, "sites": [["C", "2i", 0.0007, 0.3089, 0.2654], ["C", "2i", 0.0395, 0.4301, 0.8344], ["C", "2i", 0.086, 0.606, 0.7943], ["C", "2i", 0.1085, 0.8581, 0.1377], ["C", "2i", 0.1228, 0.87, 0.7296], ["C", "2i", 0.2713, 0.7157, 0.2597], ["C", "2i", 0.2757, 0.8822, 0.7867], ["C", "2i", 0.3157, 0.7764, 0.4028], ["C", "2i", 0.3719, 0.6538, 0.1771], ["C", "2i", 0.4375, 0.289, 0.6176], ["C", "2i", 0.4639, 0.7752, 0.4653], ["C", "2i", 0.482, 0.3509, 0.7603], ["H", "2i", 0.1108, 0.1474, 0.9802], ["H", "2i", 0.0993, 0.9754, 0.6896], ["H", "2i", 0.1369, 0.3654, 0.2976], ["H", "2i", 0.2357, 0.8247, 0.4652], ["H", "2i", 0.3343, 0.6064, 0.066], ["H", "2i", 0.4042, 0.9879, 0.8075], ["H", "2i", 0.403, 0.4011, 0.8216], ["H", "2i", 0.5021, 0.8224, 0.5766], ["O", "2i", 0.2557, 0.7228, 0.8269], ["N", "2i", 0.055, 0.2096, 0.9188], ["N", "2i", 0.1182, 0.7141, 0.1949], ["N", "2i", 0.1461, 0.385, 0.9049], ["S", "2i", 0.2652, 0.0643, 0.1374], ["Cl", "2i", 0.2512, 0.2909, 0.5417]], "relaxed_in": "r²SCAN+rVV10", "starting_structure": "a measured one from the Crystallography Open Database"}, "values": {"electron_mass_mₑ": 7.2, "electron_masses_by_direction_mₑ": {"at 19° from [011]": 4.4, "at 19° from [101]": 8.0, "at 18° from the normal to the bc plane": 16}, "electron_density_of_states_mass_mₑ": 5.4, "effective_density_of_conduction_states_at_300_K_per_cm3": 3.1e+20, "conduction_bottom_at": "zone-boundary point k = (0, 0.5, −0.5)", "distance_to_the_next_conduction_band_eV": 0.01, "hole_mass_mₑ": 24, "hole_masses_by_direction_mₑ": {"at 14° from b": 15, "at 11° from the normal to the bc plane": 26, "at 9° from c": "over 50"}, "hole_density_of_states_mass_mₑ": 10, "effective_density_of_valence_states_at_300_K_per_cm3": 8.2e+20, "valence_top_at": "Γ", "distance_to_the_next_valence_band_eV": 0.11}, "ground_state": {"method": "r²SCAN+rVV10", "program": "dft", "energy_above_hull_meV_per_atom": 325, "magnetic_order": "none"}, "notes_on_the_results": {"notes": ["Holes, whose edge lies at Γ: 14.9 mₑ at 14° from b, 26.1 at 11° from the normal to the bc plane and 55 at 9° from c, with a harmonic mean of 24.2. Their density-of-states mass, with all bands and valleys, is 10.3 mₑ. At the edge's own wavevector, the next band lies 0.37 eV lower. Among the states within 0.1 eV of the edge, that vertical distance falls to about 0.11 eV."], "on_the_method": {"known_error": "We have no test on crystals of molecules or on bands as narrow as its electrons' and holes', whose masses depend strongly on the functional, and whose real carriers often hop as small polarons."}}, "run_times": {"this_property": ["r²SCAN+rVV10 single point with band energies, 4 runs (52 atoms, 3×3×3 k-mesh): from 28 s (bands at 61 k-points) to 64 s (bands at 320 k-points) on 16 vCPUs (Intel Xeon), summing to 3.5 min.", "BoltzTraP2, band interpolation and Boltzmann transport (52 atoms, 6 bands, 318 irreducible k-points): 3 s on 4 vCPUs (AMD EPYC).", "Together these used 56 vCPU-minutes."]}}